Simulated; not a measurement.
{"material": "amorphous Si₀.₆Al₀.₄O₀.₇₂N₀.₇₂ on GaAs", "family": "amorphous insulators on silicon, germanium and other cubic channels", "design": {"channel": "GaAs", "host": "Si", "guest": "Al", "share": 0.4, "nitrogen": 0.5}, "what": "one periodic stack of amorphous Si₀.₆Al₀.₄O₀.₇₂N₀.₇₂ and GaAs(001), with two interfaces", "formula": "Al27Ga48As40N53O53Si40", "method": "A stack is periodic, with two abrupt interfaces on GaAs(001), and has no native oxide, interlayer, hydrogen or fixed charge. Both of the channel's faces end in Ga. The insulator has just enough extra anions to take the electrons of the faces' cut bonds. The insulator was melted and quenched between the faces by the learned potential PET-MAD, with every mass set to 25 u, under restraints that keep the channel whole, its back bonds free of anions, the anions apart and the film unpolarised. Then r²SCAN relaxed it for up to about eight steps at one k-point, with the channel's inner planes held, and lined up the two sides by the potentials at their atoms. The insulator's edges are medians over 6 cells of the glass alone, which PET-MAD quenched and r²SCAN relaxed. They are from PBE0 with 1/ε∞ of exact exchange, in one snapshot of PET-MAD's zero-point and 300 K vibrations. The channel's edges are HSE06's at r²SCAN's lattice, with the valence edge raised as spin–orbit coupling raises r²SCAN's. The code is our DFT code, but for the channel's lattice and spin–orbit shift and the glass's ε∞, which are VASP's.", "check_against_measurements": {"summary": "This method failed its check, against internal photoemission from one group on 12 channels and photoemission from seven groups on silicon. Between channels, a change in the insulator's conduction edge over the channel's valence edge was 0.68 eV off (root mean square), where 0.5 was allowed and predicting no change gives 0.70. A change of insulator was 0.69 eV off for electrons, against 0.64, and 0.87 for holes, against 0.92. Without silica, both were about twice as far off as predicting no change. Against internal photoemission, the conduction edges of insulators other than silica lay 0.5 eV too low on silicon, on average, and 0.5 eV too high on germanium. Barriers for holes were 0.7 eV too high on average, and Al₂O₃'s and HfO₂'s on silicon 0.9 to 2.3 eV too high. Nine of the alloy channels weren't compared, SiGe among them. The channel's gap, which the barrier for electrons subtracts, is unchecked, as are the density, the permittivity and the bonds.", "properties": {}}, "caveats": ["The potential feels no long-range field, and it sets where the ions near the interface end up, and so the interface's dipole. Melting eight pairs again in r²SCAN moved their mean barriers by up to 0.7 eV, and the standard errors leave that out.", "A stack has a gap if r²SCAN gives it over 0.3 eV at its one k-point. The others are averaged in, and the mean is unsound if they are the majority.", "By our own rule, a cell is partly crystallised if its cations' strongest Bragg peak is over half a perfect crystal's. Glassy ones have 0.15 to 0.4 of it, and some lie between.", "The hybrid's gaps of these glasses can miss those of real films by about 2 eV either way. Silica's is 9.9 eV against a measured 8.9 (Afanas'ev and Stesmans, 2000)."], "this_stack": {"electron_barrier_ev": 2.137, "hole_barrier_ev": 2.467, "r2scan_gap_at_one_k_point_ev": 1.322}, "mean_of_all_stacks": {"electron_barrier_ev": 2.521, "hole_barrier_ev": 2.083, "percent_with_a_gap": 80.0}, "partly_crystallised": false, "strongest_bragg_peak_of_the_cations": 0.168, "mean_atom_of_the_channel_faces": {"bonds_to_insulator_anions": 1.875, "bonds_to_insulator_cations": 0.25, "bonds_along_the_face": 0.0, "share_with_under_four_bonds": 0.188}, "largest_force_left_ev_angstrom": 0.113, "quench_ps": 13.8, "structure_from_learned_potential": {"lattice_angstrom": [[11.336, 0.0, 0.0], [0.0, 11.336, 0.0], [0.0, 0.0, 33.03]], "sites_fractional": [["Ga", 0.0335, 0.0653, 0.4239], ["Ga", 0.2354, 0.2644, 0.4277], ["Ga", 0.0261, 0.5458, 0.4452], ["Ga", 0.2423, 0.7624, 0.4283], ["Ga", 0.488, 0.0108, 0.4321], ["Ga", 0.7589, 0.208, 0.4367], ["Ga", 0.4776, 0.4717, 0.4282], ["Ga", 0.7676, 0.7705, 0.4308], ["As", 0.1214, 0.3999, 0.3866], ["As", 0.3688, 0.132, 0.3862], ["As", 0.1244, 0.892, 0.3868], ["As", 0.378, 0.6304, 0.389], ["As", 0.6315, 0.36, 0.3924], ["As", 0.8761, 0.1327, 0.3804], ["As", 0.6211, 0.8808, 0.3906], ["As", 0.8813, 0.6275, 0.3917], ["Ga", 0.0084, 0.2651, 0.343], ["Ga", 0.2538, 0.0031, 0.3422], ["Ga", 0.9995, 0.7534, 0.3448], ["Ga", 0.2523, 0.5047, 0.3433], ["Ga", 0.5034, 0.2514, 0.3445], ["Ga", 0.7502, 0.9998, 0.3429], ["Ga", 0.503, 0.751, 0.3445], ["Ga", 0.7511, 0.4971, 0.3472], ["As", 0.125, 0.125, 0.3003], ["As", 0.375, 0.375, 0.3003], ["As", 0.125, 0.625, 0.3003], ["As", 0.375, 0.875, 0.3003], ["As", 0.625, 0.125, 0.3003], ["As", 0.875, 0.375, 0.3003], ["As", 0.625, 0.625, 0.3003], ["As", 0.875, 0.875, 0.3003], ["Ga", 0.0, 0.0, 0.2574], ["Ga", 0.25, 0.25, 0.2574], ["Ga", 0.0, 0.5, 0.2574], ["Ga", 0.25, 0.75, 0.2574], ["Ga", 0.5, 0.0, 0.2574], ["Ga", 0.75, 0.25, 0.2574], ["Ga", 0.5, 0.5, 0.2574], ["Ga", 0.75, 0.75, 0.2574], ["As", 0.125, 0.375, 0.2145], ["As", 0.375, 0.125, 0.2145], ["As", 0.125, 0.875, 0.2145], ["As", 0.375, 0.625, 0.2145], ["As", 0.625, 0.375, 0.2145], ["As", 0.875, 0.125, 0.2145], ["As", 0.625, 0.875, 0.2145], ["As", 0.875, 0.625, 0.2145], ["Ga", 0.0, 0.25, 0.1716], ["Ga", 0.25, 0.0, 0.1716], ["Ga", 0.0, 0.75, 0.1716], ["Ga", 0.25, 0.5, 0.1716], ["Ga", 0.5, 0.25, 0.1716], ["Ga", 0.75, 0.0, 0.1716], ["Ga", 0.5, 0.75, 0.1716], ["Ga", 0.75, 0.5, 0.1716], ["As", 0.125, 0.125, 0.1287], ["As", 0.375, 0.375, 0.1287], ["As", 0.125, 0.625, 0.1287], ["As", 0.375, 0.875, 0.1287], ["As", 0.625, 0.125, 0.1287], ["As", 0.875, 0.375, 0.1287], ["As", 0.625, 0.625, 0.1287], ["As", 0.875, 0.875, 0.1287], ["Ga", 0.0051, 0.9892, 0.0843], ["Ga", 0.2502, 0.2521, 0.0863], ["Ga", 0.0019, 0.5008, 0.0839], ["Ga", 0.2554, 0.7436, 0.0865], ["Ga", 0.495, 0.0046, 0.0873], ["Ga", 0.7612, 0.243, 0.088], ["Ga", 0.4982, 0.5077, 0.0886], ["Ga", 0.7439, 0.7581, 0.0842], ["As", 0.1404, 0.376, 0.0376], ["As", 0.3843, 0.1394, 0.0438], ["As", 0.1329, 0.859, 0.0426], ["As", 0.3953, 0.6404, 0.0428], ["As", 0.63, 0.3759, 0.0528], ["As", 0.8799, 0.1232, 0.0409], ["As", 0.6164, 0.899, 0.041], ["As", 0.8812, 0.6378, 0.0417], ["Ga", 0.0562, 0.1972, 0.0069], ["Ga", 0.2566, 0.0046, 0.0082], ["Ga", 0.002, 0.7491, 0.9903], ["Ga", 0.3111, 0.4837, 0.0036], ["Ga", 0.5188, 0.272, 0.003], ["Ga", 0.7047, 0.0666, 0.9995], ["Ga", 0.483, 0.8021, 0.9916], ["Ga", 0.745, 0.5026, 0.0124], ["O", 0.3621, 0.8114, 0.902], ["Si", 0.6123, 0.4669, 0.6379], ["N", 0.0557, 0.4193, 0.485], ["Al", 0.5581, 0.7296, 0.6795], ["O", 0.0946, 0.7395, 0.6875], ["O", 0.2731, 0.5662, 0.9591], ["O", 0.5927, 0.3475, 0.9051], ["O", 0.5473, 0.6278, 0.7223], ["N", 0.3731, 0.0335, 0.756], ["N", 0.9178, 0.1704, 0.8357], ["Si", 0.2683, 0.5427, 0.5546], ["N", 0.6049, 0.0646, 0.551], ["N", 0.2978, 0.0597, 0.9014], ["N", 0.9766, 0.3066, 0.6147], ["N", 0.7718, 0.0134, 0.6203], ["Al", 0.3479, 0.6111, 0.6422], ["N", 0.1117, 0.5868, 0.545], ["N", 0.3955, 0.193, 0.6874], ["O", 0.159, 0.6484, 0.4579], ["Al", 0.021, 0.9817, 0.5169], ["O", 0.483, 0.421, 0.8356], ["N", 0.6355, 0.6443, 0.799], ["Al", 0.9745, 0.0594, 0.798], ["N", 0.0306, 0.0494, 0.6186], ["N", 0.8655, 0.0816, 0.7585], ["Al", 0.4997, 0.2644, 0.6499], ["Al", 0.3813, 0.3806, 0.5888], ["O", 0.5425, 0.7568, 0.8626], ["Al", 0.7414, 0.1679, 0.8338], ["Si", 0.4021, 0.1689, 0.7364], ["N", 0.8927, 0.9083, 0.8149], ["N", 0.2831, 0.0055, 0.639], ["Si", 0.8188, 0.8851, 0.9426], ["N", 0.7574, 0.2848, 0.725], ["Al", 0.4722, 0.2942, 0.8026], ["Si", 0.0079, 0.5582, 0.805], ["N", 0.365, 0.9139, 0.5612], ["N", 0.1105, 0.1849, 0.4551], ["Al", 0.7598, 0.0656, 0.5676], ["N", 0.1531, 0.2503, 0.8549], ["Si", 0.5148, 0.7341, 0.8143], ["N", 0.6913, 0.085, 0.4723], ["O", 0.9518, 0.4849, 0.6848], ["Si", 0.8936, 0.7905, 0.7778], ["O", 0.944, 0.0133, 0.4676], ["N", 0.8672, 0.0002, 0.5357], ["Al", 0.4951, 0.024, 0.8021], ["N", 0.9918, 0.4219, 0.8167], ["N", 0.1523, 0.8022, 0.5877], ["Si", 0.9051, 0.009, 0.6439], ["N", 0.8019, 0.829, 0.4823], ["N", 0.4497, 0.8486, 0.6977], ["N", 0.3707, 0.766, 0.6269], ["O", 0.0044, 0.2297, 0.5299], ["O", 0.799, 0.7442, 0.9461], ["N", 0.1538, 0.8855, 0.9239], ["Si", 0.1291, 0.7882, 0.883], ["O", 0.757, 0.5326, 0.735], ["Si", 0.4058, 0.8742, 0.7462], ["Si", 0.0318, 0.1875, 0.6413], ["Si", 0.0123, 0.2765, 0.4806], ["O", 0.188, 0.8213, 0.8408], ["O", 0.952, 0.3083, 0.8921], ["Si", 0.3977, 0.9026, 0.6512], ["N", 0.3867, 0.6501, 0.8139], ["O", 0.5362, 0.2018, 0.7567], ["O", 0.1274, 0.6208, 0.7952], ["Al", 0.811, 0.4293, 0.7004], ["Si", 0.0009, 0.3044, 0.8446], ["O", 0.5147, 0.2537, 0.5069], ["N", 0.5516, 0.4288, 0.7573], ["N", 0.4433, 0.0328, 0.4855], ["Al", 0.1821, 0.7232, 0.506], ["O", 0.8011, 0.2255, 0.5764], ["N", 0.9487, 0.8982, 0.9685], ["O", 0.9219, 0.7375, 0.559], ["Si", 0.3082, 0.782, 0.5781], ["N", 0.7733, 0.8339, 0.751], ["O", 0.9875, 0.7775, 0.8785], ["O", 0.1648, 0.2141, 0.6579], ["Al", 0.0275, 0.6156, 0.6708], ["O", 0.6566, 0.0455, 0.8116], ["Si", 0.7572, 0.6307, 0.8294], ["Al", 0.6347, 0.4033, 0.8542], ["N", 0.5389, 0.7252, 0.9461], ["O", 0.3587, 0.35, 0.4532], ["Si", 0.43, 0.3711, 0.4975], ["Al", 0.4499, 0.4169, 0.9225], ["O", 0.1207, 0.9752, 0.7133], ["O", 0.1455, 0.4359, 0.9125], ["N", 0.411, 0.153, 0.8325], ["N", 0.5254, 0.9736, 0.6325], ["O", 0.7683, 0.7437, 0.8592], ["O", 0.3696, 0.2399, 0.616], ["Si", 0.8723, 0.8421, 0.8611], ["Si", 0.1535, 0.5703, 0.9331], ["N", 0.2713, 0.8266, 0.7606], ["O", 0.1635, 0.0103, 0.5382], ["N", 0.1384, 0.084, 0.9754], ["Si", 0.6506, 0.0368, 0.6503], ["Al", 0.1584, 0.1418, 0.9024], ["N", 0.6596, 0.2935, 0.8125], ["N", 0.8968, 0.1601, 0.6703], ["Si", 0.4656, 0.7111, 0.9018], ["Al", 0.4662, 0.4902, 0.7118], ["N", 0.7604, 0.421, 0.6428], ["Si", 0.6328, 0.5634, 0.7559], ["Si", 0.9134, 0.7495, 0.5087], ["Si", 0.0475, 0.6921, 0.5808], ["N", 0.9996, 0.6039, 0.6191], ["O", 0.1379, 0.0725, 0.7925], ["N", 0.339, 0.4107, 0.5364], ["Al", 0.6796, 0.6562, 0.9434], ["O", 0.2648, 0.8433, 0.479], ["Al", 0.1655, 0.9672, 0.5953], ["Si", 0.9012, 0.1712, 0.8901], ["Si", 0.0405, 0.8598, 0.706], ["O", 0.047, 0.6173, 0.9615], ["O", 0.5247, 0.1287, 0.9052], ["O", 0.329, 0.2602, 0.7703], ["N", 0.6391, 0.2007, 0.9727], ["N", 0.5023, 0.8644, 0.7881], ["Al", 0.5006, 0.978, 0.5779], ["N", 0.7066, 0.0262, 0.7002], ["O", 0.6956, 0.7917, 0.6746], ["O", 0.9153, 0.4353, 0.5562], ["Si", 0.562, 0.1133, 0.5045], ["Si", 0.8089, 0.9854, 0.4886], ["Al", 0.7612, 0.9714, 0.7798], ["Si", 0.6358, 0.2079, 0.9212], ["O", 0.8754, 0.2749, 0.4665], ["Al", 0.2096, 0.9714, 0.7562], ["O", 0.3584, 0.9183, 0.971], ["O", 0.713, 0.9635, 0.9585], ["O", 0.0116, 0.8129, 0.7525], ["N", 0.8888, 0.65, 0.801], ["O", 0.7366, 0.5162, 0.8578], ["N", 0.2968, 0.5104, 0.6048], ["Si", 0.053, 0.9827, 0.9462], ["Si", 0.39, 0.5336, 0.8454], ["O", 0.4344, 0.3937, 0.9764], ["Si", 0.2944, 0.1515, 0.6505], ["N", 0.0075, 0.0868, 0.9117], ["Si", 0.3008, 0.9226, 0.9235], ["Si", 0.9297, 0.2913, 0.5652], ["Si", 0.6476, 0.3085, 0.7591], ["O", 0.2656, 0.4607, 0.8436], ["Si", 0.771, 0.8807, 0.7018], ["Al", 0.2499, 0.1757, 0.8108], ["O", 0.5365, 0.3854, 0.6054], ["Al", 0.7862, 0.2522, 0.6314], ["O", 0.6947, 0.5177, 0.962], ["N", 0.3459, 0.3003, 0.9009], ["O", 0.8278, 0.931, 0.8955], ["O", 0.3444, 0.5482, 0.6899], ["Si", 0.3991, 0.1614, 0.8853], ["Al", 0.2411, 0.7271, 0.8013], ["Al", 0.3126, 0.9607, 0.5111], ["N", 0.4376, 0.5619, 0.8941], ["N", 0.9121, 0.9008, 0.6809], ["N", 0.9245, 0.6095, 0.4916], ["O", 0.5127, 0.4801, 0.482], ["N", 0.3148, 0.6793, 0.5404], ["Al", 0.9236, 0.464, 0.6236], ["O", 0.0426, 0.8233, 0.5035], ["O", 0.1712, 0.6556, 0.8945], ["Si", 0.2277, 0.3689, 0.8788], ["N", 0.752, 0.1737, 0.8912], ["Si", 0.8124, 0.1413, 0.7155], ["Si", 0.998, 0.5099, 0.5206], ["O", 0.5448, 0.397, 0.6772], ["O", 0.5655, 0.6014, 0.6433], ["O", 0.6385, 0.1887, 0.6447]]}, "structure_after_r2scan": {"lattice_angstrom": [[11.336, 0.0, 0.0], [0.0, 11.336, 0.0], [0.0, 0.0, 33.03]], "sites_fractional": [["Ga", 0.0234, 0.0541, 0.4218], ["Ga", 0.229, 0.2525, 0.4269], ["Ga", 0.0188, 0.5316, 0.4426], ["Ga", 0.2338, 0.7518, 0.4272], ["Ga", 0.4991, 0.0036, 0.4324], ["Ga", 0.7471, 0.2003, 0.4352], ["Ga", 0.4708, 0.4643, 0.4281], ["Ga", 0.7612, 0.7579, 0.4275], ["As", 0.1192, 0.3926, 0.3858], ["As", 0.3707, 0.1246, 0.3871], ["As", 0.1211, 0.8865, 0.3856], ["As", 0.3746, 0.6251, 0.389], ["As", 0.6267, 0.3568, 0.3922], ["As", 0.8697, 0.1304, 0.379], ["As", 0.6197, 0.8735, 0.3882], ["As", 0.8796, 0.6196, 0.3893], ["Ga", 0.005, 0.2611, 0.3427], ["Ga", 0.253, 0.0006, 0.3426], ["Ga", 0.9972, 0.7508, 0.3442], ["Ga", 0.2501, 0.5014, 0.3433], ["Ga", 0.499, 0.2477, 0.3446], ["Ga", 0.7474, 0.9964, 0.3421], ["Ga", 0.4987, 0.7462, 0.344], ["Ga", 0.7473, 0.4936, 0.3465], ["As", 0.125, 0.125, 0.3003], ["As", 0.375, 0.375, 0.3003], ["As", 0.125, 0.625, 0.3003], ["As", 0.375, 0.875, 0.3003], ["As", 0.625, 0.125, 0.3003], ["As", 0.875, 0.375, 0.3003], ["As", 0.625, 0.625, 0.3003], ["As", 0.875, 0.875, 0.3003], ["Ga", 0.0, 0.0, 0.2574], ["Ga", 0.25, 0.25, 0.2574], ["Ga", 0.0, 0.5, 0.2574], ["Ga", 0.25, 0.75, 0.2574], ["Ga", 0.5, 0.0, 0.2574], ["Ga", 0.75, 0.25, 0.2574], ["Ga", 0.5, 0.5, 0.2574], ["Ga", 0.75, 0.75, 0.2574], ["As", 0.125, 0.375, 0.2145], ["As", 0.375, 0.125, 0.2145], ["As", 0.125, 0.875, 0.2145], ["As", 0.375, 0.625, 0.2145], ["As", 0.625, 0.375, 0.2145], ["As", 0.875, 0.125, 0.2145], ["As", 0.625, 0.875, 0.2145], ["As", 0.875, 0.625, 0.2145], ["Ga", 0.0, 0.25, 0.1716], ["Ga", 0.25, 0.0, 0.1716], ["Ga", 0.0, 0.75, 0.1716], ["Ga", 0.25, 0.5, 0.1716], ["Ga", 0.5, 0.25, 0.1716], ["Ga", 0.75, 0.0, 0.1716], ["Ga", 0.5, 0.75, 0.1716], ["Ga", 0.75, 0.5, 0.1716], ["As", 0.125, 0.125, 0.1287], ["As", 0.375, 0.375, 0.1287], ["As", 0.125, 0.625, 0.1287], ["As", 0.375, 0.875, 0.1287], ["As", 0.625, 0.125, 0.1287], ["As", 0.875, 0.375, 0.1287], ["As", 0.625, 0.625, 0.1287], ["As", 0.875, 0.875, 0.1287], ["Ga", 0.0036, 0.9897, 0.0837], ["Ga", 0.2505, 0.25, 0.0857], ["Ga", 0.0028, 0.4983, 0.0838], ["Ga", 0.2533, 0.7452, 0.0858], ["Ga", 0.4948, 0.0032, 0.0866], ["Ga", 0.7615, 0.2419, 0.0876], ["Ga", 0.4988, 0.5072, 0.0881], ["Ga", 0.7434, 0.7567, 0.084], ["As", 0.1372, 0.3701, 0.0364], ["As", 0.3799, 0.1337, 0.042], ["As", 0.1264, 0.8563, 0.0408], ["As", 0.3907, 0.6367, 0.0417], ["As", 0.6258, 0.3704, 0.0519], ["As", 0.874, 0.1186, 0.0389], ["As", 0.6118, 0.8912, 0.0395], ["As", 0.8779, 0.6324, 0.0414], ["Ga", 0.0507, 0.1913, 0.0043], ["Ga", 0.2504, 0.0005, 0.0056], ["Ga", 0.9925, 0.7401, 0.9889], ["Ga", 0.3057, 0.4786, 0.0022], ["Ga", 0.5142, 0.2668, 0.0018], ["Ga", 0.6972, 0.0579, 0.9978], ["Ga", 0.4735, 0.7934, 0.9901], ["Ga", 0.7432, 0.4947, 0.0115], ["O", 0.3507, 0.7983, 0.9001], ["Si", 0.5971, 0.4483, 0.6365], ["N", 0.0424, 0.4052, 0.4823], ["Al", 0.5449, 0.7106, 0.6783], ["O", 0.0829, 0.7238, 0.6839], ["O", 0.2629, 0.5589, 0.9577], ["O", 0.5814, 0.3344, 0.9029], ["O", 0.5316, 0.6089, 0.7209], ["N", 0.3593, 0.0151, 0.7541], ["N", 0.9058, 0.1564, 0.8337], ["Si", 0.2528, 0.5262, 0.5529], ["N", 0.5916, 0.0504, 0.5494], ["N", 0.2877, 0.0464, 0.8995], ["N", 0.9651, 0.292, 0.6127], ["N", 0.7576, 0.9947, 0.6179], ["Al", 0.326, 0.5942, 0.641], ["N", 0.0962, 0.5717, 0.5424], ["N", 0.3804, 0.1738, 0.6856], ["O", 0.1483, 0.636, 0.455], ["Al", 0.0068, 0.9655, 0.5142], ["O", 0.4707, 0.406, 0.8335], ["N", 0.6224, 0.6283, 0.7971], ["Al", 0.9612, 0.0445, 0.7966], ["N", 0.0149, 0.0333, 0.6161], ["N", 0.8532, 0.0644, 0.7563], ["Al", 0.4841, 0.2453, 0.648], ["Al", 0.3651, 0.3633, 0.5874], ["O", 0.5309, 0.7429, 0.8608], ["Al", 0.7289, 0.1522, 0.8321], ["Si", 0.387, 0.151, 0.735], ["N", 0.8822, 0.8921, 0.8128], ["N", 0.2689, 0.9868, 0.6365], ["Si", 0.8086, 0.8755, 0.9411], ["N", 0.7417, 0.2661, 0.7225], ["Al", 0.4587, 0.2788, 0.8007], ["Si", 0.9967, 0.5417, 0.803], ["N", 0.3529, 0.8959, 0.5585], ["N", 0.1006, 0.1731, 0.4528], ["Al", 0.7466, 0.0499, 0.5656], ["N", 0.1414, 0.2371, 0.854], ["Si", 0.5022, 0.7188, 0.8128], ["N", 0.6717, 0.0697, 0.4679], ["O", 0.9349, 0.4698, 0.6825], ["Si", 0.8815, 0.7738, 0.7761], ["O", 0.9303, 0.9975, 0.4641], ["N", 0.8519, 0.9882, 0.5321], ["Al", 0.4814, 0.0075, 0.8007], ["N", 0.9806, 0.404, 0.8131], ["N", 0.1369, 0.7857, 0.5845], ["Si", 0.8903, 0.9919, 0.642], ["N", 0.7887, 0.8147, 0.4792], ["N", 0.4349, 0.8287, 0.6956], ["N", 0.3547, 0.747, 0.6245], ["O", 0.9958, 0.2155, 0.5288], ["O", 0.7878, 0.7352, 0.9454], ["N", 0.1429, 0.8736, 0.9218], ["Si", 0.1186, 0.7746, 0.8815], ["O", 0.7407, 0.5133, 0.7335], ["Si", 0.3918, 0.856, 0.7444], ["Si", 0.0171, 0.171, 0.6391], ["Si", 0.0022, 0.2617, 0.4796], ["O", 0.1765, 0.8073, 0.8389], ["O", 0.9389, 0.2968, 0.8897], ["Si", 0.3828, 0.8826, 0.6492], ["N", 0.3748, 0.6344, 0.812], ["O", 0.5221, 0.1837, 0.7543], ["O", 0.1157, 0.6048, 0.7932], ["Al", 0.7949, 0.4112, 0.6989], ["Si", 0.99, 0.2898, 0.8428], ["O", 0.5019, 0.2406, 0.5053], ["N", 0.5362, 0.4098, 0.7552], ["N", 0.4308, 0.0192, 0.4837], ["Al", 0.1669, 0.7078, 0.5043], ["O", 0.7894, 0.2089, 0.5748], ["N", 0.9387, 0.8887, 0.967], ["O", 0.9069, 0.7208, 0.5562], ["Si", 0.294, 0.7651, 0.5757], ["N", 0.7616, 0.8179, 0.7493], ["O", 0.9772, 0.7615, 0.8761], ["O", 0.1499, 0.195, 0.6561], ["Al", 0.0111, 0.6013, 0.6687], ["O", 0.6442, 0.0295, 0.8095], ["Si", 0.7455, 0.6141, 0.8272], ["Al", 0.6231, 0.3871, 0.8521], ["N", 0.5287, 0.7148, 0.9446], ["O", 0.3514, 0.343, 0.4513], ["Si", 0.4195, 0.3597, 0.4965], ["Al", 0.4399, 0.4042, 0.921], ["O", 0.1068, 0.958, 0.7122], ["O", 0.1355, 0.4237, 0.9118], ["N", 0.3982, 0.1379, 0.8306], ["N", 0.5111, 0.9539, 0.6305], ["O", 0.7577, 0.7278, 0.8565], ["O", 0.3541, 0.221, 0.6142], ["Si", 0.8615, 0.8262, 0.8594], ["Si", 0.1431, 0.5591, 0.9319], ["N", 0.2571, 0.8084, 0.7581], ["O", 0.1486, 0.994, 0.536], ["N", 0.1327, 0.0792, 0.9708], ["Si", 0.6365, 0.0171, 0.6482], ["Al", 0.1499, 0.1318, 0.9048], ["N", 0.6455, 0.2765, 0.81], ["N", 0.8819, 0.1428, 0.6678], ["Si", 0.455, 0.6983, 0.9006], ["Al", 0.4502, 0.4719, 0.7102], ["N", 0.7455, 0.4014, 0.641], ["Si", 0.6168, 0.5448, 0.7547], ["Si", 0.8988, 0.7334, 0.5061], ["Si", 0.0321, 0.6748, 0.5785], ["N", 0.9835, 0.5873, 0.6169], ["O", 0.1251, 0.057, 0.7912], ["N", 0.3253, 0.3955, 0.5347], ["Al", 0.6693, 0.6463, 0.9441], ["O", 0.25, 0.8295, 0.4776], ["Al", 0.1492, 0.9502, 0.5933], ["Si", 0.8895, 0.1585, 0.8884], ["Si", 0.0277, 0.8425, 0.704], ["O", 0.0354, 0.608, 0.9592], ["O", 0.5149, 0.1168, 0.9029], ["O", 0.3144, 0.2424, 0.7686], ["N", 0.6305, 0.1914, 0.9708], ["N", 0.4893, 0.848, 0.786], ["Al", 0.4865, 0.9623, 0.576], ["N", 0.695, 0.0081, 0.6976], ["O", 0.6818, 0.7744, 0.6731], ["O", 0.8994, 0.4186, 0.5528], ["Si", 0.5464, 0.1004, 0.5038], ["Si", 0.7949, 0.9708, 0.4852], ["Al", 0.749, 0.9546, 0.7783], ["Si", 0.6256, 0.1955, 0.9195], ["O", 0.8639, 0.2564, 0.4668], ["Al", 0.1957, 0.9538, 0.7553], ["O", 0.3492, 0.9084, 0.9689], ["O", 0.7039, 0.9574, 0.9558], ["O", 0.9975, 0.7901, 0.7494], ["N", 0.8766, 0.6325, 0.7986], ["O", 0.7276, 0.4973, 0.8541], ["N", 0.2796, 0.4928, 0.603], ["Si", 0.0422, 0.9715, 0.9442], ["Si", 0.3787, 0.5192, 0.8441], ["O", 0.4259, 0.3857, 0.9747], ["Si", 0.2796, 0.1321, 0.649], ["N", 0.9961, 0.076, 0.91], ["Si", 0.2906, 0.91, 0.9218], ["Si", 0.9174, 0.2767, 0.5634], ["Si", 0.6333, 0.29, 0.7571], ["O", 0.2537, 0.4473, 0.8426], ["Si", 0.7583, 0.8627, 0.7002], ["Al", 0.2362, 0.1606, 0.8104], ["O", 0.5211, 0.3677, 0.6037], ["Al", 0.7703, 0.2333, 0.6297], ["O", 0.689, 0.5074, 0.9614], ["N", 0.3348, 0.2865, 0.8994], ["O", 0.8181, 0.9162, 0.8934], ["O", 0.3283, 0.5286, 0.688], ["Si", 0.3883, 0.1476, 0.8837], ["Al", 0.229, 0.7115, 0.7999], ["Al", 0.3001, 0.9464, 0.5091], ["N", 0.428, 0.5486, 0.8923], ["N", 0.8992, 0.8828, 0.6786], ["N", 0.9104, 0.5945, 0.4881], ["O", 0.5052, 0.4676, 0.482], ["N", 0.2999, 0.6621, 0.5381], ["Al", 0.9089, 0.4471, 0.6233], ["O", 0.0274, 0.8076, 0.5007], ["O", 0.161, 0.6419, 0.8926], ["Si", 0.216, 0.3556, 0.8779], ["N", 0.7403, 0.1605, 0.889], ["Si", 0.7981, 0.1229, 0.7137], ["Si", 0.9814, 0.4945, 0.518], ["O", 0.5286, 0.378, 0.6755], ["O", 0.5545, 0.5832, 0.6422], ["O", 0.6229, 0.1692, 0.6424]]}, "definitions": "The barrier for holes is the channel's valence edge less the insulator's, and that for electrons is the insulator's conduction edge less the channel's. By our own rule, the glass's valence edge passes over one filled level for every 20 anions, which in oxides usually puts it 0.2 to 0.7 eV under the highest, and with nitrogen can put it further. Its conduction edge passes over up to as many empty levels that are spread over fewer than ten atoms.", "run_times": ["r²SCAN and HSE06 on the channel's crystal in our DFT code (8 atoms): 46 s on 16 vCPUs (Intel Xeon).", "melt, quench and vibrations of the glass with PET-MAD, 6 runs (122 atoms): 2,355 to 3,455 s each on 4 vCPUs (AMD EPYC).", "r²SCAN relaxation of the glass in our DFT code, 6 runs (122 atoms): 114 to 512 s each on 16 vCPUs (AMD EPYC, Intel Xeon).", "levels of the glass in our DFT code, once with HSE06 and twice with dielectric-dependent PBE0, 6 runs (122 atoms): 150 to 488 s each on 16 vCPUs (AMD EPYC, Intel Xeon).", "melt and quench of the insulator on the channel with PET-MAD, 10 runs (261 atoms): 711 to 1,678 s each on 16 vCPUs (AMD EPYC, Intel Xeon).", "r²SCAN relaxation of the stack in our DFT code, 10 runs (261 atoms): 189 to 531 s each on 16 vCPUs (AMD EPYC, Intel Xeon)."]}